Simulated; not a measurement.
{"formula": "KNp2Cl8", "space_group": "P-1", "property": "band gap", "method": {"name": "HSE06, without phonons or spin–orbit coupling", "program": "dft", "known_error": "We have no test on such magnets, and in our tests on four magnetic dioxides of actinides HSE06 missed the measured gap by 0.3 eV on average."}, "notes": ["The least direct gap is taken within one spin.", "HSE06 with spin–orbit coupling isn't set up here for magnets.", "Spin–orbit coupling, which is left out, splits a partly filled f shell, and may change this gap markedly.", "Coordinates of k are in the reciprocal axes of the conventional cell.", "The remaining notes are on the crystal's structure and ground state.", "A partly filled 5f shell has several states in r²SCAN, and a calculation can end in one that is up to 0.1 eV per atom above the lowest, with another gap and another ranking of the magnetic orders. An order of the 5f electrons can distort a crystal far more here than it really does: in our tests it strained a cubic one by 3.5%.", "The ground state's moments on neptunium are the spins alone, without the orbital moments that spin–orbit coupling brings. The real moments on neptunium, and their order, may be quite different, or they may vanish.", "r²SCAN+rVV10 can give a metal moments that are too large, or that the real one lacks, and can choose the wrong order."], "caution": "Some of these results are doubtful; see the notes after them.", "values": {"band_gap_eV": 0.47, "gap_type": "indirect", "valence_top_at": "zone-boundary point k = (0.5, −0.5, 0)", "conduction_bottom_at": "zone-boundary point k = (0, 0.5, −0.5)", "least_direct_gap_eV": 0.5, "least_direct_gap_at": "zone-boundary point k = (0, 0.5, 0)", "band_gap_with_spin_orbit_eV": null}, "structure": {"cell": {"a": 5.405, "b": 7.229, "c": 7.787, "alpha": 111.81, "beta": 94.48, "gamma": 97.23}, "sites": [["K", "1a", 0, 0, 0], ["Np", "2i", 0.4912, 0.6739, 0.3151], ["Cl", "2i", 0.0064, 0.7103, 0.2235], ["Cl", "2i", 0.2164, 0.3791, 0.4066], ["Cl", "2i", 0.3604, 0.9324, 0.6475], ["Cl", "2i", 0.4624, 0.6969, 0.9522]], "relaxed_in": "r²SCAN+rVV10", "starting_structure": "a calculated one from the Alexandria database"}, "ground_state": {"method": "r²SCAN+rVV10", "program": "dft", "energy_above_hull_meV_per_atom": 2, "band_gap_eV": 0.0, "band_gap_with_spin_orbit_eV": 0.0, "magnetic_order": "ferromagnetic", "kind_of_order_is_decided_in_this_method": false}, "notes_on_the_results": {"notes": ["Both edges belong to the majority spin.", "HSE06's state is the lower of two that were found with the d or f orbitals filled differently, by 2 meV per atom.", "The remaining notes are on the crystal's structure and ground state.", "The crystal's relaxation began in space group C2/m with 11 atoms in the primitive cell, and didn't keep that symmetry.", "The magnetic order is undecided, since the lowest states are too close to rank with confidence.", "The ground state's Fermi level lies about 0.2 eV above a gap of about 0.4 eV, with 1 electron between them for every 11 atoms, and about 0.2 eV below a gap of about 1.0 eV, with 1 hole between them for every 11 atoms. r²SCAN puts the filled 5f levels of neptunium too high and the empty ones too low, which can close a gap, and then makes its magnetic order unreliable. Such salts are usually insulators, so the real crystal may well have a gap."]}, "run_times": {"this_property": ["HSE06 single point with band energies, 3 runs (11 atoms, 60 k-points, spin-polarised): from 24 min to 42 min (both of those: bands at 11 k-points) on 16 vCPUs (Intel Xeon), summing to 1.7 h.", "PBEsol+U single point, 2 runs (11 atoms, 12 k-points, spin-polarised): 20 to 45 s each on 4 vCPUs (Intel Xeon).", "PBEsol+U search for the lowest filling of the orbitals (11 atoms, 12 k-points, spin-polarised, light settings): 3.4 min on 4 vCPUs (Intel Xeon).", "Together these used 28 vCPU-hours."]}}